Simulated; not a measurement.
{"formula": "LaAlO3", "space_group": "Pm-3m", "property": "point defect", "of": {"defect": "O vacancy"}, "method": {"name": "r²SCAN supercell at one k-point, searched from several starting structures in PBEsol, corrected for its size, and set against HSE06's band edges", "program": "VASP 6.6.1, with our DFT code for the band edges and the permittivity, and pydefect 0.10.1 for the correction", "known_error": "Seven anion vacancies' levels were 0.6 eV from measured ones on average; formation energies were 0.5 eV off for Schottky and Frenkel pairs, nearly all in halides, and a like calculation of neutral oxygen vacancies was 0.8 eV off."}, "notes": ["Charges from +2 to 0 were calculated, in a supercell of 80 atoms whose images lie 10.7 Å apart. There, at one mean-value k-point, away from Γ, VASP relaxed six defect structures with PBEsol, and then, with r²SCAN, the best at each charge that the defect held. A relaxation stops, often at its first step in the second functional, once it is predicted to gain under 4 meV more in the first or 8 meV in the second, and that gain is counted. One that runs out of steps may have up to 50 meV left. The size correction (after Kumagai and Oba) uses a static permittivity of 32.", "The remaining notes are on the crystal's structure and ground state.", "A measured crystal that otherwise matches it is reported with a distortion to a lower symmetry, which the calculated one lacks.", "The gap in r²SCAN is typically 20 to 30% too narrow, by our tests."], "caution": "Some of these results are doubtful; see the notes after them.", "values": {"stable_charges": null, "transition_levels": null, "formation_energy_with_fermi_level_at_valence_band_top_eV": null, "formation_energy_with_fermi_level_in_mid_gap_eV": null}, "structure": {"cell": {"a": 3.787}, "sites": [["La", "1a", 0, 0, 0], ["Al", "1b", 0.5, 0.5, 0.5], ["O", "3c", 0, 0.5, 0.5]], "relaxed_in": "r²SCAN", "starting_structure": "a calculated one from the Materials Project"}, "ground_state": {"method": "r²SCAN", "program": "our DFT code", "energy_above_hull_meV_per_atom": 0, "magnetic_order": "none"}, "notes_on_the_results": {"notes": ["The band edges are HSE06's, by our DFT code, 4.9 eV apart. Aligned by the mean electrostatic potential, HSE06's valence-band top lies 0.75 eV below r²SCAN's, and its conduction-band bottom 0.10 eV above r²SCAN's, whose gap is 4.01 eV with the supercell's settings. Unless it is said below, a deep level stays put while those edges move, so its depth changes by that edge's shift.", "The defect's levels aren't settled, since the perfect crystal itself gains by the distortion that the defect sets off.", "What follows is what came out all the same, and none of it is settled. Started from the distortion around one of the defect's states, the perfect supercell falls by 0.48 eV in PBEsol, and each state's energy may hold a gain of that kind. As the Fermi level rises through the gap, the defect's charge goes from +2 to +1, then 0. (+2/+1) lies 3.16 eV above the valence-band top and 1.70 eV below the conduction-band bottom. (+1/0) lies 3.90 eV above the valence-band top and 0.96 eV below the conduction-band bottom.", "At a charge of +2, its 2 nearest Al (at first 1.89 Å away) move about 0.15 Å outwards. At a charge of +1, with one unpaired electron and 42% of the atoms' spin on four La, its 2 nearest Al (at first 1.89 Å away) move about 0.1 Å outwards. At a charge of 0, its 2 nearest Al (at first 1.89 Å away) move by under 0.05 Å on average.", "Formation energy, not settled: −1.21 eV with the Fermi level in mid-gap (−6.07 eV at the valence-band top and 1.00 eV at the conduction-band bottom), under the conditions of growth that favour the defect most, with a chemical potential, counted from the element at 0 K, of −5.62 eV for O, in equilibrium with solid LaAl₂ from the Materials Project and solid La₂O₃ from the Materials Project. Under the conditions that favour it least, it costs 4.52 eV more. Where the energy is below zero, the defect would form until it had moved the Fermi level.", "At a charge of +1 the defect can capture a hole from the valence-band top, which frees 3.16 eV. Its luminescence isn't settled, since its levels aren't, so these numbers are only for information. The atoms then move, by 4.3 amu^½ Å in mass-weighted distance, and give 1.02 eV to phonons, so the emission peaks at 2.14 eV. Of that relaxation, 0.35 eV is the correction for the cell's size, mostly for the ions' polarisation beyond it. The motion and its forces are only those within the cell. By the forces that set off that motion, the phonons' mean energy is 63 meV, and so the Huang–Rhys factor is 16. That makes the band 0.60 eV wide at half its height in the cold, and 0.65 eV at 300 K. The two states' parabolas cross 1.1 eV up, which is the classical barrier to capture without light. Any error in HSE06's gap passes into these energies.", "Much of the conduction-band bottom lies on La, whose 4f levels r²SCAN misplaces, so the defect's levels are less sure than usual. No run was made at a negative charge, since the search stops where PBEsol shows no level of the defect's own for more electrons, so such a state isn't ruled out.", "Another form of this crystal is 3 meV per atom lower, so this one may be unstable to a distortion that this supercell can't hold."]}, "run_times": {"this_property": ["Our DFT code, r²SCAN single point (5 atoms, 256 k-points): 3 s on 4 vCPUs (AMD EPYC).", "Our DFT code, HSE06 single point with band energies (5 atoms, 5×5×5 k-mesh, bands at 2 k-points): 7 s on 16 vCPUs (Intel Xeon).", "Our DFT code, r²SCAN single point with band energies (5 atoms, 500 k-points, bands at 4 k-points): 3 s on 4 vCPUs (AMD EPYC).", "Our DFT code, r²SCAN DFPT Γ-point phonons, permittivity and Born charges with their ground state (5 atoms, 256 k-points, 256-point k-mesh for the density and further k-points of its own for the field's response): 8 s on 4 vCPUs (AMD EPYC).", "pydefect, finite-size charge corrections, 7 runs: 2 s each on 4 vCPUs (Intel Xeon), summing to 14 s.", "Its runs, timed or not, include those on the perfect crystal, and any on an element, but not those behind its hull of competing phases."]}}